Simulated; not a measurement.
{"formula": "BaSrCoWO6", "space_group": "R3m", "property": "Bader charges", "method": {"name": "r²SCAN+U (U = 2.3 eV on Co and 3 eV on W), with Bader's analysis of the density", "program": "our DFT code", "known_error": "In our tests on over 100 crystals, our DFT code's and VASP's mean charges of an element differed by 0.01 e in the median, and by about 0.3 e at most, in perchlorates, where our DFT code's match a calculation with all the electrons."}, "notes": ["A Bader charge is not an oxidation state: in a salt it's usually smaller, and in an alloy it also counts how the atoms share the space.", "Our own script averages the atoms' charges, and gives any maximum of the density on a bond between two like atoms of a non-metal or metalloid to those atoms.", "The values leave out spin–orbit coupling.", "The remaining notes are on the crystal's structure and ground state.", "In our tests on oxides, the gap in r²SCAN with a U missed measured ones by 0.5 eV on average, and was about as often too wide as too narrow.", "r²SCAN+U can choose the wrong magnetic order, or give one to a crystal that really has none.", "With a U, an order of the d orbitals can distort a crystal far more than it really does."], "structure": {"cell": {"a": 5.68, "c": 13.939}, "sites": [["Ba", "3a", 0, 0, 0], ["Sr", "3a", 0, 0, 0.4983], ["Co", "3a", 0, 0, 0.7494], ["W", "3a", 0, 0, 0.2495], ["O", "9b", 0.1591, 0.8409, 0.3295], ["O", "9b", 0.1741, 0.8259, 0.8365]], "relaxed_in": "r²SCAN+U (U = 2.3 eV on Co and 3 eV on W)", "starting_structure": "a calculated one from the Materials Project"}, "values": {"mean_charges_e": {"Ba": 1.6, "Sr": 1.66, "Co": 1.45, "W": 3.15, "O": -1.31}, "mean_basin_volumes_Å3": {"Ba": 20.6, "Sr": 16.6, "Co": 8.8, "W": 8.3, "O": 12.6}}, "ground_state": {"method": "r²SCAN+U", "program": "our DFT code", "energy_above_hull_meV_per_atom": 12, "magnetic_order": "antiferromagnetic"}, "notes_on_the_results": {"notes": ["The remaining notes are on the crystal's structure and ground state.", "The crystal's structure is within 0.1 Å of space group F-43m.", "The crystal's relaxation began in space group F-43m with 10 atoms in the primitive cell, and didn't keep that symmetry."]}, "run_times": {"this_property": ["Our DFT code, r²SCAN+U single point with Bader charges (20 atoms, 200 k-points, spin-polarised): 77 s on 16 vCPUs (AMD EPYC)."]}}